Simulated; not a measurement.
{"formula": "CsAmSe2", "space_group": "R-3m", "property": "magnetic ground state among collinear orders", "method": {"name": "r²SCAN+rVV10", "program": "dft", "known_error": "On compounds of Ce, Yb and the actinides in our tests, it told rightly whether a magnet has a net moment or is an antiferromagnet in 29 of 41, and gave moments to 30 of 43 that have no magnetic order."}, "notes": ["The moments are spins alone, and a site's is that within a sphere whose radius is about 0.4 of its atom's shortest bond.", "The values with spin–orbit coupling rest on a further run, with no atom moved and the spins started along c. All the others leave it out.", "The polarisation is averaged over about 0.1 eV.", "Nearly all the compounds of Am from which the hull is built are copies of like elements' compounds, so a missing competing phase is likelier than usual.", "A partly filled 5f shell has several states in r²SCAN, and a calculation can end in one that is up to 0.1 eV per atom above the lowest, with another gap and another ranking of the magnetic orders. In our tests against measurement, r²SCAN bound trivalent americium too weakly, by about 0.8 eV for each Am atom, and tetravalent by 0.4. So it can make americium divalent where it really isn't.", "The moments on americium are the spins alone, without the orbital moment. In trivalent americium, the usual kind, the orbital moment cancels the spin, so americium may really have no moment.", "r²SCAN+rVV10 can give a metal moments that are too large, or that the real one lacks, and can choose the wrong order."], "caution": "Some of these results are doubtful; see the notes after them.", "values": {"magnetic_order": "ferromagnetic", "kind_of_order_is_decided_in_this_method": false, "net_moment_μB_per_formula_unit": 6.0, "magnetisation_T": 0.52, "site_moments_μB": {"Am": 6.02, "Se": -0.14}, "spin_polarisation_at_fermi_level_percent": 100, "whole_band_gap_of_the_insulating_spin_eV": 2.92, "with_spin_orbit": {"sizes_of_spin_moments_μB": {"Am": 5.8}, "net_spin_moment_μB_per_formula_unit": 5.85}, "without_it_on_the_same_k_points": {"sizes_of_spin_moments_μB": {"Am": 6.02}, "net_spin_moment_μB_per_formula_unit": 6.0}, "list_of_orders": [{"order": "parallel spins", "energy_meV_per_magnetic_atom": 0}, {"order": "spins opposed in none of the Am–Am pairs at 4.35 Å and all at 8.59 Å", "energy_meV_per_magnetic_atom": 0.4}, {"order": "spins opposed in 1/3 of the Am–Am pairs at 4.35 Å and 1/6 at 8.59 Å", "energy_meV_per_magnetic_atom": 38}, {"order": "spins opposed in 2/3 of the Am–Am pairs at 4.35 Å and 2/3 at 8.59 Å", "energy_meV_per_magnetic_atom": 59}]}, "structure": {"cell": {"a": 4.347, "c": 24.666}, "sites": [["Cs", "3a", 0, 0, 0], ["Am", "3b", 0, 0, 0.5], ["Se", "6c", 0, 0, 0.2286]], "relaxed_in": "r²SCAN+rVV10", "starting_structure": "a guess, made by putting other elements into another crystal's structure, with its cell estimated from like compounds, by learned potentials and a fit to DFT's volumes"}, "ground_state": {"method": "r²SCAN+rVV10", "program": "dft", "energy_above_hull_meV_per_atom": 0}, "notes_on_the_results": {"notes": ["By their coarse meshes of k-points, the list's energies can be several meV off.", "The magnetic order is undecided, since the lowest states are too close to rank with confidence. One of them has opposed spins and no net moment, and the values are for another.", "This is the lowest state found from nine collinear starts. The list's distances and energies, per Am, are from rougher runs with fewer k-points, on the structure relaxed from parallel spins. With the full k-points, and relaxed only where that promised a gain, the best other state lies 0.2 meV per Am higher. The list leaves out further states, from +59 up.", "It is a half-metal, with its gap in the minority spin. r²SCAN puts the filled 5f levels of americium too high and the empty ones too low, which can close a gap, and then makes its magnetic order and spin polarisation unreliable."]}}